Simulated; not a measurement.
{"formula": "Mg3ReH7", "space_group": "P6_3/mmc", "property": "band gap under pressure", "method": {"name": "r²SCAN, from cells of slightly less and more volume with the shape and atoms relaxed, at 0 K", "program": "dft", "known_error": "In our tests of r²SCAN on nine mostly stiff crystals without moments, the gap's dE/d ln V was on average 1.0 eV from the measured one and its dE/dP 7 meV per GPa, though a soft crystal's error per GPa can be many times that."}, "notes": ["The slopes leave out spin–orbit coupling, which can change them.", "The remaining notes are on the crystal's structure and ground state.", "The gap in r²SCAN is typically 20 to 30% too narrow, by our tests."], "caution": "Some of these results are doubtful; see the notes after them.", "values": {"gap_slope_with_pressure_meV_per_GPa": 11.0, "gap_slope_with_log_volume_eV": -0.72, "least_direct_gap_slope_with_log_volume_eV": -0.79, "hydrostatic_bulk_modulus_GPa": 65.9}, "structure": {"cell": {"a": 4.822, "c": 10.553}, "sites": [["Mg", "2b", 0, 0, 0.25], ["Mg", "4f", "1/3", "2/3", 0.0686], ["Re", "2a", 0, 0, 0], ["H", "2c", "1/3", "2/3", 0.25], ["H", "12k", 0.1685, 0.337, 0.5981]], "relaxed_in": "r²SCAN", "starting_structure": "a calculated one from the Materials Project"}, "ground_state": {"method": "r²SCAN", "program": "dft", "energy_above_hull_meV_per_atom": 0, "band_gap_eV": 3.01, "band_gap_with_spin_orbit_eV": 2.91, "magnetic_order": "none"}, "notes_on_the_results": {"notes": ["With 2% less and more volume (steps of 0.02 in ln V), and the shape and atoms relaxed, the pressure changes by +1.37 and −1.27 GPa, which is a bulk modulus of 65.9 GPa. Each 1% of volume changes a by 0.39% and c by 0.21%.", "The r²SCAN gap changes by +14 meV when squeezed and by −15 meV when stretched, so dE/d ln V is −0.72 eV and dE/dP is 11.0 meV per GPa.", "The least direct gap changes by +15 meV when squeezed and by −16 meV when stretched, so its dE/d ln V is −0.79 eV and its dE/dP is 12.0 meV per GPa.", "A slope of under 1 eV in the volume is within the method's error, so even its sign is unsure."]}, "run_times": {"this_property": ["r²SCAN relaxation in a fixed cell, 5 runs (22 atoms, 256 k-points): from 5 s (1 step) to 11 s (3 steps) on 16 vCPUs (AMD EPYC), summing to 41 s.", "r²SCAN single point with band energies, 3 runs (22 atoms, 75 k-points, bands at 29 k-points): 9 s each on 4 vCPUs (AMD EPYC), summing to 27 s.", "Together these used 13 vCPU-minutes."]}}